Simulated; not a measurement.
{"formula": "Mg4HgS5", "space_group": "R3m", "property": "point defect", "of": {"defect": "interstitial S"}, "method": {"name": "r²SCAN supercell at one k-point, searched from several starting structures in PBEsol, corrected for its size, and set against HSE06's band edges", "program": "VASP 6.6.1, with our DFT code for the band edges and the permittivity, and pydefect 0.10.1 for the correction"}, "notes": ["Charges from +2 to −2 were calculated, in a supercell of 70 atoms whose images lie 10.7 Å apart. There, at one mean-value k-point, away from Γ, VASP relaxed 16 defect structures with PBEsol, and then, with r²SCAN, the best at each charge that the defect held. A relaxation stops, often at its first step in the second functional, once it is predicted to gain under 4 meV more in the first or 8 meV in the second, and that gain is counted. One that runs out of steps may have up to 50 meV left. The size correction (after Kumagai and Oba) uses a static permittivity of 7.3 to 8.7 by axis.", "The remaining notes are on the crystal's structure and ground state.", "The gap in r²SCAN is typically 20 to 30% too narrow, by our tests."], "caution": "Some of these results are doubtful; see the notes after them.", "values": {"host_band_gap_eV": 2.28, "stable_charges": [2, 0], "transition_levels": [{"charges": "+2/0", "above_valence_band_eV": 0.34, "below_conduction_band_eV": 1.94}], "formation_energy_with_fermi_level_at_valence_band_top_eV": {"+2": 0.65, "+1": 1.32, "0": 1.34, "-2": 6.12}, "formation_energy_with_fermi_level_in_mid_gap_eV": 1.34, "growth_for_these_energies": {"favours_the_defect": "most", "chemical_potentials_from_elements_at_0_K_eV": {"S": 0.0}, "in_equilibrium_with": ["the phases into which the crystal would decompose, in its place", "elemental S"]}, "opposite_growth": {"chemical_potentials_from_elements_at_0_K_eV": {"S": -0.48}, "in_equilibrium_with": ["the phases into which the crystal would decompose, in its place", "elemental Hg", "solid HgS from the Materials Project"], "adds_to_formation_energy_eV": 0.48}, "capture_of_a_carrier": {"charge_before": 2, "captures": "electron", "zero_phonon_line_eV": 1.61, "relaxation_energy_eV": 1.06, "mean_phonon_energy_meV": 22, "huang_rhys_factor": 47.9, "classical_barrier_to_nonradiative_capture_eV": 0.07, "emission_peak_if_radiative_eV": null, "emission_width_at_300_K_eV": null}}, "structure": {"cell": {"a": 4.044, "c": 49.432}, "sites": [["Mg", "3a", 0, 0, 0], ["Mg", "3a", 0, 0, 0.1969], ["Mg", "3a", 0, 0, 0.3988], ["Mg", "3a", 0, 0, 0.7978], ["Hg", "3a", 0, 0, 0.597], ["S", "3a", 0, 0, 0.1472], ["S", "3a", 0, 0, 0.3492], ["S", "3a", 0, 0, 0.5454], ["S", "3a", 0, 0, 0.7482], ["S", "3a", 0, 0, 0.9505]], "relaxed_in": "r²SCAN", "starting_structure": "a calculated one from the Alexandria database"}, "ground_state": {"method": "r²SCAN", "program": "our DFT code", "energy_above_hull_meV_per_atom": 38, "magnetic_order": "none"}, "notes_on_the_results": {"notes": ["Aligned by the mean electrostatic potential, HSE06's valence-band top lies 0.40 eV below r²SCAN's, and its conduction-band bottom 0.17 eV above r²SCAN's, whose gap is 1.72 eV with the supercell's settings. These values leave out spin–orbit coupling, which narrows the ground state's gap by 0.03 eV. Unless it is said below, a deep level stays put while those edges move, so its depth changes by that edge's shift.", "The level (+2/0) takes more than one electron at once (negative U), and there the charge +1 lies 0.33 eV higher. No negative state was found to be stable in the gap (though the crossing (0/−2) lies only 0.11 eV inside the conduction band).", "At a charge of 0, it has 1 S at 2.11 Å and 3 Mg at 2.40 to 2.58 Å, and one S atom has moved 1.1 Å away from it. At a charge of +2, it has 2 S at 2.09 Å, and one Hg atom has moved 1.4 Å away from it.", "At a charge of −2 it or the atoms near it can rearrange, but the best such structure that was found misses being stable by 0.21 eV where it comes nearest: it has 1 Mg at 2.46 Å and 3 Hg at 2.47 Å.", "These energies put the crystal 38 meV per atom above its competing phases of other formulas, so it is taken as level with them, which narrows the chemical potentials' range or fixes them.", "At a charge of +2 the defect can capture an electron from the conduction-band bottom, which frees 1.61 eV. The atoms then move, by 8.0 amu^½ Å in mass-weighted distance, and give 1.06 eV to phonons, so the emission peaks at 0.55 eV. Of that relaxation, 0.12 eV is the correction for the cell's size, mostly for the ions' polarisation beyond it. The motion and its forces are only those within the cell. By the forces that set off that motion, the phonons' mean energy is 22 meV, and so the Huang–Rhys factor is 48. That makes the band 0.36 eV wide at half its height in the cold, and 0.57 eV at 300 K. The two states' parabolas cross 0.07 eV up, which is the classical barrier to capture without light. Any error in HSE06's gap passes into these energies. This capture is at the level (+2/+1), 0.67 eV above the valence-band top and 1.61 eV below the conduction-band bottom. That isn't among the levels above, since the state at a charge of +1 misses being stable by 0.33 eV where it comes nearest. In that state, with one unpaired electron and 81% of the atoms' spin on three S, it has 2 S at 2.23 to 2.29 Å and 1 Hg at 2.57 Å, and one Hg atom has moved 1.1 Å away from it. Stiff modes rule the phonons' mean energy, so the Huang–Rhys factor is a lower bound. By these energies so much of what the capture frees goes to phonons that it would hardly give light, so its peak and width are only for information. In our tests in GaN, this method's emission peaks were 0.15 to 0.9 eV too low.", "With the Fermi level at the valence-band top, the formation energy is 4.18 eV at a charge of −1. By these runs that charge is never stable, and in a larger cell the defect may not keep it.", "The level (+2/0) lies inside r²SCAN's own valence band, and would leave the gap if it moved with that edge to HSE06's. Each charge's spin was chosen at a k-point that splits degenerate levels, and in PBEsol unless another came close there, so a higher one may be the true one. Only its likeliest places were calculated, so a lower one may have been missed. Only the nearest neighbours are listed, so longer bonds may be left out."], "on_the_method": {"known_error": "This sort of defect wasn't checked systematically, but donors' levels deeper than 0.1 eV were 0.4 eV from measured ones on average, and anion vacancies' 0.6 eV; formation energies were 0.5 eV off for Schottky and Frenkel pairs, nearly all in halides, and a like calculation of neutral oxygen vacancies was 0.8 eV off."}}, "run_times": {"this_property": ["Our DFT code, r²SCAN single point (10 atoms, 49 k-points): 8 s on 4 vCPUs (AMD EPYC).", "Our DFT code, HSE06 single point (10 atoms, 49 k-points): 19 s on 16 vCPUs (Intel Xeon).", "Our DFT code, r²SCAN single point with band energies (10 atoms, 100 k-points, bands at 4 k-points): 6 s on 4 vCPUs (AMD EPYC).", "Our DFT code, r²SCAN DFPT Γ-point phonons, permittivity and Born charges with their ground state (10 atoms, 100 k-points, further k-points of its own for the field's response): 55 s on 16 vCPUs (AMD EPYC).", "pydefect, finite-size charge corrections, 24 runs: 2 to 6 s each on 4 vCPUs (AMD EPYC), summing to 76 s.", "Its runs, timed or not, include those on the perfect crystal, and any on an element, but not those behind its hull of competing phases."]}}